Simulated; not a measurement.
{"formula": "C7H11ClN2OS", "space_group": "C2", "property": "effective masses", "method": {"name": "r²SCAN+rVV10 without spin–orbit coupling or phonons, as the bare bands' conductivity masses, averaged over each edge's carriers at 300 K", "program": "The DFT code and BoltzTraP2 26.3.1"}, "notes": ["A carrier's mass is the harmonic mean over directions.", "The distance to the next band is the least at one k-point, among the states within 0.1 eV of the edge.", "A density-of-states mass gives the effective density of states at 300 K, and can lie under the conductivity mass where a band isn't parabolic.", "Coordinates of k are in the reciprocal axes of the conventional cell.", "The remaining notes are on the crystal's structure and ground state.", "In a crystal of molecules, the gap in r²SCAN+rVV10 was typically 35 to 45% narrower than by G₀W₀ in our tests."], "structure": {"cell": {"a": 17.075, "b": 8.317, "c": 6.54, "beta": 95.16}, "sites": [["C", "4c", 0.0306, 0, 0.2391], ["C", "4c", 0.029, 0.163, 0.2381], ["C", "4c", 0.0771, 0.3745, 0.7474], ["C", "4c", 0.0721, 0.7822, 0.7396], ["C", "4c", 0.0922, 0.0766, 0.7294], ["C", "4c", 0.1655, 0.3786, 0.8068], ["C", "4c", 0.2091, 0.2768, 0.6621], ["H", "4c", 0.0205, 0.7051, 0.74], ["H", "4c", 0.046, 0.4406, 0.8594], ["H", "4c", 0.064, 0.4295, 0.5961], ["H", "4c", 0.0776, 0.9146, 0.2282], ["H", "4c", 0.0744, 0.2513, 0.2225], ["H", "4c", 0.1016, 0.7594, 0.601], ["H", "4c", 0.112, 0.7582, 0.8763], ["H", "4c", 0.1681, 0.4089, 0.1005], ["H", "4c", 0.1845, 0.5037, 0.7877], ["H", "4c", 0.193, 0.3109, 0.5028], ["H", "4c", 0.2275, 0.7857, 0.3034], ["O", "4c", 0.185, 0.3242, 0.0088], ["N", "4c", 0.0479, 0.2091, 0.7435], ["N", "4c", 0.0452, 0.948, 0.742], ["S", "4c", 0.1906, 0.0632, 0.6965], ["Cl", "4c", 0.1127, 0.5771, 0.268]], "relaxed_in": "r²SCAN+rVV10", "starting_structure": "a measured one from the Crystallography Open Database"}, "values": {"electron_mass_mₑ": 20, "electron_masses_by_direction_mₑ": {"normal to the bc plane": 13, "along b": 20, "along c": 47}, "electron_density_of_states_mass_mₑ": 14, "effective_density_of_conduction_states_at_300_K_per_cm3": 1.3e+21, "conduction_bottom_at": "zone-boundary point k = (1, 0, 0)", "distance_to_the_next_conduction_band_eV": 0.18, "hole_mass_mₑ": 16, "hole_masses_by_direction_mₑ": {"at 7° from [10−1]": 11, "along b": 17, "at 27° from the normal to the ab plane": 25}, "hole_density_of_states_mass_mₑ": 9.7, "effective_density_of_valence_states_at_300_K_per_cm3": 7.5e+20, "valence_top_at": "Γ", "distance_to_the_next_valence_band_eV": 0.0}, "ground_state": {"method": "r²SCAN+rVV10", "program": "dft", "energy_above_hull_meV_per_atom": 208, "magnetic_order": "none"}, "notes_on_the_results": {"on_the_method": {"known_error": "We have no test on crystals of molecules or on bands as narrow as its electrons' and holes', whose masses depend strongly on the functional, and whose real carriers often hop as small polarons."}}, "run_times": {"this_property": ["r²SCAN+rVV10 single point with band energies, 6 runs (46 atoms, 24 k-points): from 9 s (bands at 1 k-point) to 68 s (bands at 320 k-points) on 16 vCPUs, summing to 3.2 min.", "BoltzTraP2, band interpolation and Boltzmann transport (46 atoms, 5 bands, 234 irreducible k-points): 3 s on 4 vCPUs (AMD EPYC).", "Together these used 52 vCPU-minutes."]}}